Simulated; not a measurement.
{"formula": "Na2Ni(PO4)F", "space_group": "P2_1/c", "property": "electric field gradients and quadrupole couplings", "method": {"name": "r²SCAN+U (U = 2.4 eV on Ni)", "program": "our DFT code", "known_error": "In our tests on 74 crystals, none a known magnet or with a U, 83 quadrupole couplings lay typically 10% from the measured ones, but small ones can be far off, and in four salts with nearly degenerate d orbitals Fe's Mössbauer splittings were mostly 1.6 to 3 times too large."}, "notes": ["The gradients are for atoms at rest. Vzz is the tensor's principal value of largest size. A coupling is the size of eQVzz/h, for the isotope's tabulated quadrupole moment Q (Stone, IAEA, INDC(NDS)-0833, 2021). A site's number counts its element's sites in the structure's order.", "The gradients are those of the magnetic state, whose order, uneven filling of the orbitals or slight distortion can give a site a gradient or an asymmetry that the structure's symmetry forbids. Where it makes a site's atoms differ, the largest is given. An NQR line leaves out the hyperfine field of that order, which would split it.", "The remaining notes are on the crystal's structure and ground state.", "In our tests on oxides of divalent Mn or Ni, the gap in r²SCAN with a U was mostly too narrow, by up to 1.8 eV.", "r²SCAN+U can choose the wrong magnetic order, or give one to a crystal that really has none."], "caution": "Some of these results are doubtful; see the notes after them.", "structure": {"cell": {"a": 13.445, "b": 5.18, "c": 13.702, "beta": 120.53}, "sites": [["Na", "4e", 0.0818, 0.2282, 0.4129], ["Na", "4e", 0.1709, 0.737, 0.0806], ["Na", "4e", 0.3294, 0.2378, 0.6606], ["Na", "4e", 0.418, 0.74, 0.5811], ["Ni", "4e", 0.1769, 0.7141, 0.352], ["Ni", "4e", 0.3228, 0.2218, 0.9252], ["P", "4e", 0.0881, 0.1996, 0.177], ["P", "4e", 0.4116, 0.7066, 0.8383], ["O", "4e", 0.0418, 0.7368, 0.879], ["O", "4e", 0.1071, 0.5952, 0.7006], ["O", "4e", 0.132, 0.2141, 0.5993], ["O", "4e", 0.1533, 0.1588, 0.7929], ["O", "4e", 0.3454, 0.6491, 0.3875], ["O", "4e", 0.3678, 0.7122, 0.2162], ["O", "4e", 0.3935, 0.0881, 0.3449], ["O", "4e", 0.4587, 0.2288, 0.0886], ["F", "4e", 0.2477, 0.0046, 1], ["F", "4e", 0.2526, 0.5055, 0.9717]], "relaxed_in": "r²SCAN+U (U = 2.4 eV on Ni)", "starting_structure": "a measured one from the Crystallography Open Database"}, "values": {"sites": {"Na1": {"Vzz_1e21_V_per_m2": 0.66, "asymmetry": 0.55, "Vzz_axis": "towards a neighbouring O", "isotope": "23Na", "quadrupole_coupling_size_MHz": 1.67, "highest_NQR_line_MHz": 0.875}, "Na2": {"Vzz_1e21_V_per_m2": 0.72, "asymmetry": 0.63, "Vzz_axis": "at 75° to its shortest bond (to F)", "isotope": "23Na", "quadrupole_coupling_size_MHz": 1.8, "highest_NQR_line_MHz": 0.959}, "Na3": {"Vzz_1e21_V_per_m2": 0.67, "asymmetry": 0.64, "Vzz_axis": "at 80° to its shortest bond (to F)", "isotope": "23Na", "quadrupole_coupling_size_MHz": 1.68, "highest_NQR_line_MHz": 0.897}, "Na4": {"Vzz_1e21_V_per_m2": 0.87, "asymmetry": 0.16, "Vzz_axis": "at 88° to its shortest bond (to O)", "isotope": "23Na", "quadrupole_coupling_size_MHz": 2.18, "highest_NQR_line_MHz": 1.09}, "Ni1": {"Vzz_1e21_V_per_m2": -1.22, "asymmetry": 0.77, "isotope": "61Ni", "quadrupole_coupling_size_MHz": 4.77, "highest_NQR_line_MHz": 2.61}, "Ni2": {"Vzz_1e21_V_per_m2": -0.71, "asymmetry": 0.38, "isotope": "61Ni", "quadrupole_coupling_size_MHz": 2.76, "highest_NQR_line_MHz": 1.41}, "P1": {"Vzz_1e21_V_per_m2": -1.89, "asymmetry": 0.53}, "P2": {"Vzz_1e21_V_per_m2": -1.88, "asymmetry": 0.58}, "O1": {"Vzz_1e21_V_per_m2": 9.02, "asymmetry": 0.15, "isotope": "17O", "quadrupole_coupling_size_MHz": 5.58, "highest_NQR_line_MHz": 1.67}, "O2": {"Vzz_1e21_V_per_m2": 9.24, "asymmetry": 0.43, "isotope": "17O", "quadrupole_coupling_size_MHz": 5.72, "highest_NQR_line_MHz": 1.66}, "O3": {"Vzz_1e21_V_per_m2": 8.02, "asymmetry": 0.07, "isotope": "17O", "quadrupole_coupling_size_MHz": 4.96, "highest_NQR_line_MHz": 1.49}, "O4": {"Vzz_1e21_V_per_m2": 8.83, "asymmetry": 0.56, "isotope": "17O", "quadrupole_coupling_size_MHz": 5.46, "highest_NQR_line_MHz": 1.55}, "O5": {"Vzz_1e21_V_per_m2": 8.99, "asymmetry": 0.55, "isotope": "17O", "quadrupole_coupling_size_MHz": 5.56, "highest_NQR_line_MHz": 1.59}, "O6": {"Vzz_1e21_V_per_m2": 8.01, "asymmetry": 0.06, "isotope": "17O", "quadrupole_coupling_size_MHz": 4.96, "highest_NQR_line_MHz": 1.49}, "O7": {"Vzz_1e21_V_per_m2": 9.24, "asymmetry": 0.42, "isotope": "17O", "quadrupole_coupling_size_MHz": 5.72, "highest_NQR_line_MHz": 1.66}, "O8": {"Vzz_1e21_V_per_m2": 9.13, "asymmetry": 0.12, "isotope": "17O", "quadrupole_coupling_size_MHz": 5.65, "highest_NQR_line_MHz": 1.69}, "F1": {"Vzz_1e21_V_per_m2": -4.74, "asymmetry": 0.23}, "F2": {"Vzz_1e21_V_per_m2": -5.56, "asymmetry": 0.43}}}, "ground_state": {"method": "r²SCAN+U", "program": "our DFT code", "energy_above_hull_meV_per_atom": 0, "magnetic_order": "ferromagnetic", "kind_of_order_is_decided_in_this_method": false}, "notes_on_the_results": {"notes": ["The gradient at Ni1 and Ni2 is less sure than the known error says. In our repeats of gradients over 0.3 × 10²¹ V/m² that passed our other checks, our DFT code's and VASP's sizes differed by over a quarter at 17 of 48 sites of Ni and 12 of 44 of Ir, against 4% of all others.", "The remaining notes are on the crystal's structure and ground state.", "The magnetic order is undecided, since the lowest states are too close to rank with confidence.", "The gap depends on the order: in r²SCAN+U and on the same k-points, another state, with opposed spins and no net moment, has a gap that is 0.09 eV wider."]}, "run_times": {"this_property": ["Our DFT code, r²SCAN+U single point with electric field gradients (72 atoms, 63 k-points, spin-polarised): 3.7 min on 16 vCPUs (Intel Xeon)."]}}